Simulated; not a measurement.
{"formula": "CaInNpCl6", "space_group": "P-31c", "property": "relaxed structure and formation energy", "method": {"name": "r²SCAN+rVV10", "program": "dft", "known_error": "On compounds of Pa to Cm in our tests, with or without rVV10, it missed over 50 measured formation enthalpies by 0.07 to 0.08 eV per atom and 147 volumes by 2.2% on average."}, "notes": ["A learned potential took the relaxation's first steps, and DFT finished it. No distortion of lower symmetry was looked for, except any that an order of spins or orbitals brings, so the crystal may be unstable against one.", "The values with spin–orbit coupling rest on a further run, with no atom moved and the spins started along c. All the others leave it out. With Pa to Cm we haven't tested the coupling's effect on the formation energy against measurement, and it can differ much between functionals and between programs.", "The hull is built from a list of measured and predicted phases of these elements, in the same method. Most of those were relaxed by a learned potential and then loosely by DFT, which in a few left the potential's cell as it was.", "In our tests the cohesive energies of Th to Cm missed by up to 1 eV per atom.", "The formation energy is relative to fcc Ca, fcc In, α-Np and Cl₂ molecules.", "Our list of phases has no other structure of this formula, so none was compared.", "A partly filled 5f shell has several states in r²SCAN, and a calculation can end in one that is up to 0.1 eV per atom above the lowest, with another gap and another ranking of the magnetic orders.", "The moments on neptunium are the spins alone, without the orbital moment, which opposes the spin and is usually as large or larger. The real moments on neptunium, and their order, may be quite different, or they may vanish.", "Neptunium has no stable isotope, so this crystal is radioactive.", "With spin–orbit coupling a gap in r²SCAN+rVV10 is usually too narrow, so it needn't be nearer the real one than the gap without.", "r²SCAN+rVV10 can choose the wrong magnetic order, or give one to a crystal that really has none."], "caution": "Some of these results are doubtful; see the notes after them.", "values": {"formation_energy_eV_per_atom": -2.201, "energy_above_hull_meV_per_atom": 85, "cohesive_energy_eV_per_atom": 4.16, "band_gap_eV": 1.97, "gap_is_direct": true, "least_direct_gap_eV": 1.97, "density_g_per_cm3": 3.51, "volume_Å3_per_atom": 31.81, "magnetic_order": "ferromagnetic", "kind_of_order_is_decided_in_this_method": false, "net_moment_μB_per_formula_unit": 4.0, "formation_energy_with_spin_orbit_eV_per_atom": -2.173, "band_gap_with_spin_orbit_eV": 1.78, "dimensions_of_bonding": 3, "is_polar": false, "nearest_neighbours_Å": {"Ca–Cl": 2.73, "Np–Cl": 2.75, "In–Cl": 3.14}, "neighbours": {"Ca": "6 Cl at 2.73 Å [CaCl₆ octahedron, angles 81 to 94°]", "In": "6 Cl at 3.14 Å [InCl₆ octahedron, angles 85 to 95°]", "Np": "6 Cl at 2.75 Å [NpCl₆ octahedron, angles 80 to 94°]", "Cl": "1 Ca at 2.73 Å, 1 Np at 2.75 Å and 1 In at 3.14 Å"}, "lowest_mixture_of_other_formulas": [{"formula": "NpCl3", "space_group": "P6_3/m", "share_of_atoms": 0.444, "formation_energy_eV_per_atom": -2.533, "structure_is_from": "the Materials Project"}, {"formula": "CaCl2", "space_group": "Pbca", "share_of_atoms": 0.333, "formation_energy_eV_per_atom": -2.808, "structure_is_by_analogy": true}, {"formula": "In7Cl9", "space_group": "Pa-3", "share_of_atoms": 0.198, "formation_energy_eV_per_atom": -1.137, "structure_is_from": "the Materials Project"}, {"formula": "In", "share_of_atoms": 0.025}], "energy_above_that_mixture_meV_per_atom": 85}, "structure": {"cell": {"a": 7.233, "c": 12.639}, "sites": [["Ca", "2c", "1/3", "2/3", 0.25], ["In", "2b", 0, 0, 0], ["Np", "2d", "2/3", "1/3", 0.25], ["Cl", "12i", -0.0026, 0.3676, 0.6315]], "relaxed_in": "r²SCAN+rVV10", "before_relaxation": {"source": "a calculated one from the Alexandria database", "space_group": "P-31c", "cell": {"a": 7.24, "c": 13.554}, "sites": [["Ca", "2c", "1/3", "2/3", 0.25], ["In", "2b", 0, 0, 0], ["Np", "2d", "2/3", "1/3", 0.25], ["Cl", "12i", 0.0016, 0.3686, 0.6382]]}}, "notes_on_the_results": {"notes": ["Through its 6 Cl, Ca shares edges with 3 Np, and corners with 6 In. Through its 6 Cl, In shares corners with 6 Ca and 6 Np. Through its 6 Cl, Np shares edges with 3 Ca, and corners with 6 In.", "The CaCl₂ in the mixture lies 10 meV per atom below a measured form, which is in space group Pnnm (COD 1011280).", "The magnetic order is undecided, since the lowest states are too close to rank with confidence. The spins lie 7.2 Å or more apart and hardly couple, so they would be paramagnetic at all but the lowest temperatures.", "The band gap is direct, at a point near k = (0.17, 0.06, 0). Both edges of the gap belong to the majority spin. The conduction bands are as low at a point near k = (0.5, −0.22, 0.25), to within 0.01 eV. r²SCAN puts the filled 5f levels of neptunium too high and the empty ones too low, so the real gap may be much wider than r²SCAN's, as it was by 1.5 to 2 eV in our tests of three dioxides. Here k is in the reciprocal axes of the conventional cell."]}, "run_times": {"relaxation_and_ground_state": ["The learned potential PET-OMat, first guess at the structure, which DFT may not use (18 atoms): 13 s on 4 vCPUs (Intel Xeon).", "r²SCAN+rVV10 single point, 5 runs (spin-polarised): from 35 s (36 atoms, 9 k-points, light settings) to 97 s (36 atoms, 16 k-points, light settings) on 16 vCPUs (Intel Xeon), summing to 4.2 min.", "r²SCAN+rVV10 single point, 4 runs (18 atoms, spin-polarised, light settings): from 59 s (12 k-points) to 72 s (32 k-points) on 4 vCPUs (Intel Xeon), summing to 4.2 min.", "r²SCAN+rVV10 relaxation, 4 runs (18 atoms, spin-polarised): from 65 s (32 k-points, 2 steps) to 3.1 min (32 k-points, 10 steps) on 16 vCPUs (Intel Xeon), summing to 7.2 min.", "r²SCAN+rVV10 single point with band energies, 3 runs (18 atoms, spin-polarised): from 39 s (75 k-points, bands at 26 k-points) to 51 s (75 k-points, bands at 37 k-points) on 16 vCPUs (Intel Xeon), summing to 2.2 min.", "r²SCAN+rVV10+SOC single point with band energies, 2 runs (18 atoms, 12 k-points): 3.0 min (bands at 14 k-points) and 20 min (with a search for the band edges over many further k-points) on 16 vCPUs (Intel Xeon).", "Together these used 10 vCPU-hours."]}}